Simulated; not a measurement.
{"formula": "CaHfGe2O7", "space_group": "C2", "property": "dielectric response", "method": {"name": "r²SCAN perturbation theory, at 0 K", "program": "dft", "known_error": "In our tests against measurements, in r²SCAN, electronic permittivities under 5, in transition metals' compounds, were typically 10% off (4 crystals), and static ones under 20 were 4% off (85, mostly measured at room temperature)."}, "notes": ["The indices and the reflectance, at normal incidence, hold well below the gap and above the vibrations, and the polarisability is by Clausius and Mossotti's relation. A single permittivity is a mean over directions, and the single index and the reflectance follow from the mean electronic permittivity. The principal indices are listed lowest first, and the birefringence is their spread.", "Tensors have x along a and y in the plane of a and b, and a Born tensor is that of the atom at its site's listed position, with a row for each direction of the field. An element's sites are numbered in the structure's order.", "The listed frequencies are harmonic, at Γ and transverse, with each degenerate set given once. Stability away from Γ wasn't calculated.", "The static permittivity is for a cell that keeps its shape, so it leaves out any part from a piezoelectric strain.", "The values leave out spin–orbit coupling.", "The remaining notes are on the crystal's structure and ground state.", "The gap in r²SCAN is typically 20 to 30% too narrow, by our tests."], "caution": "Some of these results are doubtful; see the notes after them.", "structure": {"cell": {"a": 6.995, "b": 8.765, "c": 4.871, "beta": 101.55}, "sites": [["Ca", "2a", 0, 0, 0], ["Hf", "2a", 0, 0.6055, 0], ["Ge", "4c", 0.2196, 0.2814, 0.42], ["O", "2b", 0, 0.2098, 0.5], ["O", "4c", 0.1109, 0.7907, 0.2673], ["O", "4c", 0.1874, 0.4514, 0.2303], ["O", "4c", 0.2299, 0.6336, 0.7959]], "relaxed_in": "r²SCAN", "starting_structure": "a calculated one from the Open Quantum Materials Database"}, "values": {"static_permittivity": 16.6, "electronic_permittivity": 3.36, "ionic_permittivity": 13.2, "refractive_index": 1.83, "principal_refractive_indices": [1.815, 1.831, 1.849], "birefringence": 0.033, "reflectance_below_the_gap": 0.086, "electronic_polarisability_Å3_per_formula_unit": 15.4, "static_permittivity_tensor": [[20.6, 0, -10.0], [0, 8.83, 0], [-10.0, 0, 20.4]], "electronic_permittivity_tensor": [[3.39, 0, 0.05], [0, 3.35, 0], [0.05, 0, 3.32]], "born_charges_e": [{"site": "Ca", "mean": 2.46, "tensor": [[2.59, 0, 0.22], [0, 2.59, 0], [0.2, 0, 2.21]]}, {"site": "Hf", "mean": 5.13, "tensor": [[5.31, 0, 0.13], [0, 5.11, 0], [0.21, 0, 4.98]]}, {"site": "Ge", "mean": 3.59, "tensor": [[3.7, -0.27, -0.03], [-0.32, 3.41, -0.36], [-0.04, -0.17, 3.66]]}, {"site": "O1", "mean": -1.94, "tensor": [[-3.05, 0, 0.45], [0, -1.33, 0], [0.5, 0, -1.44]]}, {"site": "O2", "mean": -2.13, "tensor": [[-1.71, -0.24, -0.69], [-0.19, -2.09, -0.38], [-0.63, -0.45, -2.6]]}, {"site": "O3", "mean": -2.15, "tensor": [[-1.75, 0.57, -0.32], [0.7, -2.72, 1.08], [-0.45, 0.99, -1.97]]}, {"site": "O4", "mean": -2.14, "tensor": [[-2.67, -0.3, 0.64], [-0.25, -1.79, 0.59], [0.67, 0.59, -1.96]]}], "infrared_active_frequencies_cm-1": [42, 112, 128, 160, 163, 182, 189, 189, 236, 260, 271, 288, 304, 321, 336, 341, 355, 382, 413, 420, 472, 494, 541, 735, 751, 753, 791, 791, 877, 893], "permittivity_that_each_adds": [6.49, 0.36, 0.0, 0.0, 0.01, 0.57, 0.2, 0.65, 1.4, 0.08, 0.94, 0.0, 0.22, 0.03, 0.18, 0.18, 0.01, 0.18, 0.09, 0.08, 0.33, 0.33, 0.0, 0.36, 0.26, 0.24, 0.0, 0.0, 0.01, 0.02], "other_optical_frequencies_cm-1": [], "highest_polar_longitudinal_frequency_cm-1": 919}, "ground_state": {"method": "r²SCAN", "program": "dft", "energy_above_hull_meV_per_atom": 0, "magnetic_order": "none"}, "notes_on_the_results": {"notes": ["Of the 13.2 that the ions add to the mean permittivity, 6.49 comes from the vibration at 42 cm⁻¹ (kinetic energy 73% Ca and 19% O) and 1.40 from that at 236 cm⁻¹ (68% O, 15% Hf and 12% Ca). The polar vibrations' mean frequency, weighted by what each adds and taken over inverse squares, is 59 cm⁻¹.", "The lowest optical vibration's kinetic energy is 73% Ca and 19% O, and the highest one's 97% O.", "The stiffness against its softest strain is too small, or too uncertain, to tell whether the structure is mechanically stable."]}, "run_times": {"this_property": ["r²SCAN DFPT Γ-point phonons, permittivity and Born charges with their ground state (11 atoms, 75 k-points, further k-points of its own for the field's response): 30 s on 16 vCPUs (AMD EPYC)."]}}